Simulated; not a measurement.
{"formula": "MnSi", "space_group": "P2_1/c", "property": "electric field gradients and quadrupole couplings", "method": {"name": "r²SCAN", "program": "dft", "known_error": "In our tests on 74 crystals, none a known magnet or with a U, 83 quadrupole couplings lay typically 10% from the measured ones, but small ones can be far off, and in four salts with nearly degenerate d orbitals Fe's Mössbauer splittings were mostly 1.6 to 3 times too large."}, "notes": ["The gradients are for atoms at rest. Vzz is the tensor's principal value of largest size. A coupling is the size of eQVzz/h, for the isotope's tabulated quadrupole moment Q (Stone, IAEA, INDC(NDS)-0833, 2021).", "The gradients are those of the magnetic state, whose order, uneven filling of the orbitals or slight distortion can give a site a gradient or an asymmetry that the structure's symmetry forbids. Where it makes a site's atoms differ, the largest is given. An NQR line leaves out the hyperfine field of that order, which would split it.", "The remaining notes are on the crystal's structure and ground state.", "r²SCAN can give a metal moments that are too large, or that the real one lacks, and can choose the wrong order."], "caution": "Some of these results are doubtful; see the notes after them.", "values": {"sites": {"Mn": {"Vzz_1e21_V_per_m2": 2.79, "asymmetry": 0.54, "Vzz_axis": "towards a neighbouring Si", "isotope": "55Mn", "quadrupole_coupling_size_MHz": 22.3, "highest_NQR_line_MHz": 6.35}, "Si": {"Vzz_1e21_V_per_m2": 2.2, "asymmetry": 0.47}}}, "structure": {"cell": {"a": 4.489, "b": 4.508, "c": 5.3, "beta": 119.09}, "sites": [["Mn", "4e", 0.1854, 0.1407, 0.3941], ["Si", "4e", 0.3197, 0.6435, 0.5876]], "relaxed_in": "r²SCAN", "starting_structure": "a calculated one from the Alexandria database"}, "ground_state": {"method": "r²SCAN", "program": "dft", "energy_above_hull_meV_per_atom": 92, "magnetic_order": "ferromagnetic", "kind_of_order_is_decided_in_this_method": false}, "notes_on_the_results": {"notes": ["By Löwdin's projections, Mn's d orbitals hold 6.04 electrons, and dxy + dx²−y² − (dxz + dyz)/2 − dz² is +0.05, with z along the axis of Vzz. These counts move charge from anions to cations, so they compare only between sites with like neighbours, and to about 0.03 electron. A positive imbalance makes Vzz more positive, but uneven p orbitals, which aren't counted, often outweigh it.", "At Si, a coarser mesh of k-points may change the gradient by up to a quarter, or by 0.04 × 10²¹ V/m² where it is small.", "The remaining notes are on the crystal's structure and ground state.", "The crystal lies 92 meV per atom above another structure of this formula, a measured one (COD 9013972) in space group P2_13.", "The magnetic order is undecided, since the lowest states are too close to rank with confidence."]}, "run_times": {"this_property": ["r²SCAN single point with electric field gradients, 2 runs (8 atoms, spin-polarised): 55 s (1,848 k-points) and 1.7 min (4,320 k-points) on 16 vCPUs (AMD EPYC).", "r²SCAN single point (8 atoms, 990 k-points, spin-polarised): 34 s on 16 vCPUs (AMD EPYC).", "Together these used 51 vCPU-minutes."]}}